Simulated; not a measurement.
{"formula": "SrLaIrO6", "space_group": "P-31c", "property": "magnetocrystalline anisotropy and orbital moments", "method": {"name": "r²SCAN with spin–orbit coupling, by second variation with a local stand-in for r²SCAN's exchange–correlation kernel in the spins' response", "program": "dft", "known_error": "On 20 ferromagnetic metals in our tests, given their measured structures and orders, it had the measured easy direction for 15 and the anisotropy constant within a factor of two for 10, but another order can reverse its sign."}, "notes": ["These values belong to the calculated collinear order, which may well not be the real one, and another order would have others.", "The finest k-mesh has 1,440 points, with 156 empty bands and a smearing of 0.1 eV.", "The remaining notes are on the crystal's structure and ground state.", "Without a U, r²SCAN can turn an insulating oxide or halide with moments into a metal.", "The magnetic orders were compared without spin–orbit coupling, which is strong on Ir, and can change which is lowest.", "r²SCAN can give a metal moments that are too large, or that the real one lacks, and can choose the wrong order."], "structure": {"cell": {"a": 5.804, "c": 9.587}, "sites": [["Sr", "2b", 0, 0, 0], ["La", "2c", "1/3", "2/3", 0.25], ["Ir", "2d", "2/3", "1/3", 0.25], ["O", "12i", 0.0625, 0.3958, 0.6387]], "relaxed_in": "r²SCAN", "starting_structure": "a calculated one from the Alexandria database"}, "values": {"anisotropy_constant_MJ_per_m3": null}, "ground_state": {"method": "r²SCAN", "program": "dft", "energy_above_hull_meV_per_atom": 125, "magnetic_order": "ferromagnetic"}, "notes_on_the_results": {"notes": ["None of the figures below is given as a value, since it is an oxide or a halide that comes out as a metal, which is often false and then spoils the anisotropy.", "Spin–orbit coupling is added to the collinear state by second variation. In r²SCAN the spin moments within atomic spheres are Ir 0.77, O 0.12 μB. The net spin moment gives μ₀M = 0.17 T.", "The spins come out lying in the plane at right angles to c. Along c they cost 14.99 meV per magnetic atom more, so K = −17.17 MJ/m³, to within about 2.56 from the k-points and their smearing. The order has less symmetry than the crystal, and these directions are for one of its domains.", "Orbital moments within atomic spheres, in second variation, with the spins along c and then along [210], and positive where parallel to the atom's spin: La 0.007 and 0.010; Ir −0.132 and −0.211; O −0.003 and −0.013 μB."]}, "run_times": {"this_property": ["r²SCAN single point with force-theorem magnetic anisotropy, 2 runs (18 atoms, 180 k-points, spin-polarised): 87 s and 7.5 min (1,440-point k-mesh for the non-self-consistent bands) on 16 vCPUs (AMD EPYC).", "pymatgen, Ewald sums of magnetic dipoles: 1 s on 4 vCPUs (AMD EPYC).", "Together these used 2.4 vCPU-hours."]}}